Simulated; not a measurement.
{"formula": "PbS", "space_group": "Cmcm", "property": "refractive index and optical absorption", "method": {"name": "r²SCAN with spin–orbit coupling, by independent particles, with the shift that would give HSE06's gap without the coupling, and without excitons, local fields or phonons", "program": "dft", "known_error": "In our tests it missed 15 measured gaps of compounds of Tl, Pb or Bi by 0.4 eV on average, mostly too low, and eight refractive indices were 4% too high."}, "notes": ["Each transition is smeared by 0.1 eV, which limits how well an onset is placed.", "Local fields would lower the index and the absorption most for light polarised perpendicular to its layers. In our tests on four layered semiconductors, that index less the one within the layers was 0.2 to 0.6 too high, so a large birefringence may be half the real one, and a small one many times too small or of the wrong sign.", "The remaining notes are on the crystal's structure and ground state.", "Without spin–orbit coupling, the gap in r²SCAN+rVV10 of a compound of Pb, Bi or Po can be far wider than the real one, as it is in PbTe and Bi₂Te₃.", "With spin–orbit coupling a gap in r²SCAN+rVV10 is usually too narrow, so it needn't be nearer the real one than the gap without."], "structure": {"cell": {"a": 4.13, "b": 11.734, "c": 4.258}, "sites": [["Pb", "4c", 0, 0.1276, 0.25], ["S", "4c", 0, 0.3562, 0.25]], "relaxed_in": "r²SCAN+rVV10", "starting_structure": "a calculated one from the Materials Project"}, "values": {"refractive_index_at_long_wavelengths": 3.66, "electronic_permittivity": 13.4, "refractive_index_at_589_nm": 4.5, "refractive_index_at_589_nm_by_polarisation": {"along a": 4.65, "along b": 3.96, "along c": 4.89}, "birefringence_at_long_wavelengths": 0.647, "birefringence_at_589_nm": 0.927, "abbe_number": null, "onset_of_direct_absorption_at_1_per_μm_eV": 1.34, "onset_above_band_gap_eV": 0.07, "onset_of_direct_absorption_at_10_per_μm_eV": 1.79, "direct_absorption_at_589_nm_per_μm": 27, "efficiency_of_an_ideal_solar_cell_0.5_μm_thick_by_direct_absorption_percent": 30.8}, "measured": ["Measured on PbS (Fm-3m): electronic permittivity 17.2 (298 K).", "Measured on PbS (cubic, Fm-3m): electronic permittivity 17.2.", "Measured on PbS (Fm-3m): electronic permittivity 17 (infrared refractive index).", "Measured on PbS (Fm-3m): refractive index 3.91 (average index).", "Measured on PbS (Fm-3m): refractive index 3.9 (at 589 nm).", "Measured on PbS (Fm-3m): refractive index 4 (at 1000 nm).", "Measured on PbS (Fm-3m): refractive index 4.1 (bulk).", "Measured on PbS (galena, Fm-3m): refractive index 4.3 (at 589 nm).", "Measured on PbS (Fm-3m): refractive index 4.24 (at 1900 nm).", "Measured on PbS (Fm-3m): refractive index 3.91.", "Measured on PbS (Fm-3m): refractive index 4.29 (at 619.9 nm)."], "ground_state": {"method": "r²SCAN+rVV10", "program": "dft", "energy_above_hull_meV_per_atom": 19, "magnetic_order": "none"}, "notes_on_the_results": {"notes": ["Every transition is moved up by 0.19 eV, which without the coupling would make the least direct gap 1.68 eV, as in HSE06. The coupling narrows r²SCAN's least direct gap by 0.41 eV, to 1.08 eV, which the shift makes 1.26 eV. The band gap is taken as 1.26 eV too, since the change in r²SCAN's would leave the one in HSE06 at 1.33 eV, above that direct gap.", "Some polarisation reaches 1 per μm at 1.30 eV, and at 1.64 eV all of them do, a spread of 0.34 eV. By axis, it is first reached at 1.38 eV along a, 1.64 eV along b and 1.30 eV along c.", "Up to 8 eV, the mean ε₂, smoothed, has a peak of 23 at 3.2 eV.", "Light of 589 nm lies above the direct gap, so the index there is the real part of a complex one, which we haven't tested and which can change fast with the wavelength. The mean index doesn't rise from 656 nm to 486, where it is 4.73 and 4.35, so it has no Abbe number.", "Sunlight (AM1.5G) offers 37.0 mA/cm² above the band gap of 1.26 eV, of which a film 500 nm thick on a mirror, with no reflection at its front, absorbs 34.6. With only the radiative loss of a perfect absorber with that gap, a film's efficiency would be 30.8%.", "Without the coupling, by the same functional and shift, absorption would reach 1 per μm at 1.74 eV, which is 0.13 eV above its band gap of 1.61 eV; the spread between polarisations would be 0.48 eV; at 589 nm the absorption would be 4.0 per μm and the index 4.35; a film's efficiency would be 25.5%.", "The remaining notes are on the crystal's structure and ground state.", "The crystal lies 19 meV per atom above another structure of this formula, a measured one (COD 9013402) in space group Fm-3m."]}, "run_times": {"this_property": ["r²SCAN single point, 2 runs (4 atoms): 3 s (120 k-points) and 3 s (420 k-points) on 4 vCPUs.", "r²SCAN single point with band energies, 4 runs (4 atoms, 120 k-points): from 4 s (bands at 116 k-points) to 5 s (bands at 7 k-points) on 4 vCPUs, summing to 17 s.", "HSE06 single point with band energies (4 atoms, 300 k-points, bands at 9 k-points): 98 s on 16 vCPUs (Intel Xeon).", "r²SCAN+SOC single point with band energies (4 atoms, 120 k-points, with a search for the band edges): 34 s on 16 vCPUs (AMD EPYC).", "r²SCAN+SOC single point with independent-particle optics (4 atoms, 300 k-points, 8,100-point k-mesh for the optics, 40 empty bands): 7.5 min on 16 vCPUs (AMD EPYC).", "r²SCAN single point with independent-particle optics (4 atoms, 300 k-points, 8,100-point k-mesh for the optics, 20 empty bands): 41 s on 16 vCPUs (AMD EPYC).", "r²SCAN single point with independent-particle optics (4 atoms, 200 k-points, 20 empty bands): 30 s on 4 vCPUs (AMD EPYC).", "Together these used 2.8 vCPU-hours."]}}